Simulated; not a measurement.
{"material": "Rh₂Sb on AlGaSb₂(001)", "family": "metallic compounds on III–V and II–VI semiconductors", "design": {"semiconductor": "AlGaSb2", "face": "(001)", "contact": "Rh2Sb"}, "name": "Rh₂Sb on AlGaSb₂(001)", "semiconductor": "AlGaSb2", "semiconductor_face": "(001)", "contact": "Rh2Sb", "contact_structure": "relaxed from COD 7222905", "contact_space_group": "Pnma", "spin": "none, so any magnetic order is left out", "terminating_element": null, "segregated_element": null, "method": "Periodic cells of alternating semiconductor and contact, each with two interfaces and its own orientation of the contact, which takes the strain. The learned potential PET-MAD chose each cell's endings and arrangement. Our DFT code then relaxed all but the semiconductor's middle in r²SCAN (with that build's own PAW datasets, at 480 eV). That build's own runs of the bulk crystals set its energies and levels against tables of the crystals' lattices, energies of formation and HSE06 band edges. Those tables and the comparison with measurements were made beforehand, with older builds of our DFT code. A barrier joins r²SCAN's Fermi level to the bulk's HSE06 band edges through the electrostatic potential in that middle, with spin–orbit coupling in the valence edge. It and the interface energy are means of the cell's two interfaces. The interface energy is against the bulk semiconductor and the strained contact, whose strain energy is the learned potential's, at the chemical potentials given, which are in the middle of any range that is left free, and against the pure element for any added atoms. That with no reservoir has each cell at the potentials that favour it least, of those that the two crystals allow with the difference between the two mixed elements held as given. A relaxation has settled once its forces are under 0.12 eV/Å and the next step promises under 0.03 eV, or once they are under 0.35 eV/Å and two steps have gained under 0.03 eV.", "check_against_measurements": {"summary": "This method failed its comparison with measurements on such contacts. Against 47 published barriers of cleanly laid contacts on III–V crystals, nearly all pure metals and two on an antimony-covered face, it was 0.30 eV off (root mean square), and 0.19 eV too low on average. The difference between two contacts on one crystal was 0.22 eV off, which is worse than the 0.17 eV of predicting none, though the difference between two semiconductors under one metal did beat that. These compounds, the ordered alloys and interface energies are unchecked. So these values are this method's, and aren't known to be a real contact's.", "properties": {}}, "notes": ["every interface is clean and at 0 K; the search lets the outer 3 to 4 Å of each crystal mix, which for a reactive metal can take up most or all of the contact, as that may be only 11 Å thick", "the search is short and can miss the lowest arrangement, and the barriers have no image lowering or band bending", "the k-mesh is shifted to leave out the zone's centre, so states at a band's very edge aren't sampled; a negative barrier means that the Fermi level lies in the band, and its size is rough", "VASP supplied the band edges' small steps from the k-mesh to the true extrema, and the spin–orbit shift", "the two mixed elements' chemical potentials differ as the energies of formation of AlSb and GaSb do, or as nearly as the contact allows", "AlGaSb₂ is an ordered crystal, which stands for the alloy with equal parts", "a parent compound's calculated gap is 0.2 to 0.4 eV too narrow, so this crystal's is probably narrower than the real alloy's"], "caution": "Some of these results are doubtful; see the notes after them.", "electron_barrier_eV": 0.56, "hole_barrier_eV": 0.29, "hse06_band_gap_eV": 0.85, "interface_energy_J_per_m2": 0.13, "interface_energy_with_no_reservoir_J_per_m2": 0.25, "values_are": "means over the cells", "cells_without_a_result": 0, "barrier_standard_error_eV": 0.1, "barrier_standard_error_is": "from the 0.14 eV by which such a contact's cells usually scatter", "chemical_potentials_against_the_elements_eV": {"Al": -0.3, "Ga": -0.23, "Sb": -0.23, "Rh": -0.44}, "cells": [{"contact_face": "(001)", "contact_strains_percent": [6.2, -1.5], "area_angstrom2": 76.0, "formula": "Al21Ga16Rh54Sb59", "electron_barrier_eV": 0.47, "hole_barrier_eV": 0.38, "interface_energy_J_per_m2": 0.2, "rough_electron_barriers_at_the_semiconductors_upper_and_lower_faces_from_the_field_in_its_middle_eV": [0.41, 0.53], "k_mesh": [4, 2, 1], "largest_force_eV_per_angstrom": 0.072, "relaxation_settled": true, "thickest_mixed_layer_angstrom": 1.7, "contact_atoms": 81, "contact_atoms_over_3.6_angstrom_from_the_semiconductors": 50, "structure_from_the_learned_potential": {"lattice_angstrom": [[4.358, 4.358, 0.0], [-8.716, 8.716, 0.0], [-2.568, 0.996, 43.232]], "species": ["Rh", "Rh", "Rh", "Sb", "Sb", "Sb", "Rh", "Rh", "Al", "Rh", "Rh", "Rh", "Sb", "Rh", "Rh", "Sb", "Sb", "Rh", "Al", "Al", "Al", "Al", "Sb", "Sb", "Sb", "Sb", "Ga", "Ga", "Ga", "Ga", "Sb", "Sb", "Sb", "Sb", "Al", "Al", "Al", "Al", "Sb", "Sb", "Sb", "Sb", "Ga", "Ga", "Ga", "Ga", "Sb", "Sb", "Sb", "Sb", "Al", "Al", "Al", "Al", "Sb", "Sb", "Sb", "Sb", "Ga", "Ga", "Ga", "Ga", "Sb", "Sb", "Sb", "Sb", "Al", "Al", "Al", "Al", "Sb", "Sb", "Sb", "Sb", "Ga", "Ga", "Ga", "Sb", "Sb", "Sb", "Rh", "Al", "Sb", "Rh", "Ga", "Rh", "Al", "Al", "Al", "Rh", "Rh", "Sb", "Sb", "Rh", "Sb", "Rh", "Rh", "Rh", "Rh", "Sb", "Sb", "Sb", "Rh", "Rh", "Rh", "Rh", "Rh", "Rh", "Sb", "Sb", "Sb", "Rh", "Rh", "Rh", "Rh", "Rh", "Rh", "Sb", "Sb", "Sb", "Rh", "Rh", "Rh", "Rh", "Rh", "Rh", "Sb", "Sb", "Sb", "Rh", "Rh", "Rh", "Rh", "Rh", "Rh", "Sb", "Sb", "Sb", "Rh", "Rh", "Rh", "Rh", "Rh", "Rh", "Sb", "Sb", "Sb", "Rh", "Rh", "Rh"], "cartesian_positions_angstrom": [[-7.319, 9.635, -14.854], [-1.618, 3.776, -14.765], [-4.521, 6.415, -14.807], [-2.722, 8.429, -14.712], [0.323, 5.611, -14.492], [-5.461, 11.539, -14.439], [-2.84, 11.198, -13.746], [3.113, 5.552, -13.552], [-3.822, 4.27, -13.516], [-4.872, 9.006, -13.104], [-2.215, 6.086, -13.096], [1.003, 3.523, -12.821], [-7.482, 9.207, -12.348], [-1.659, 8.776, -12.445], [0.493, 6.579, -12.106], [-1.492, 3.674, -12.083], [-4.738, 6.649, -12.088], [-5.047, 11.87, -11.88], [-3.398, 10.068, -11.458], [2.349, 5.183, -11.215], [-1.844, 6.934, -10.839], [1.724, 2.473, -10.592], [0.294, 6.471, -9.316], [-4.54, 10.989, -9.224], [-4.033, 6.587, -9.206], [-0.396, 2.104, -9.136], [0.044, 8.69, -7.766], [-4.389, 8.728, -7.726], [0.02, 0.023, -7.632], [-0.033, 4.339, -7.715], [-2.179, 8.716, -6.152], [-6.537, 8.716, -6.152], [2.179, 4.358, -6.152], [-2.179, 4.358, -6.152], [-2.179, 6.537, -4.608], [-2.179, 10.896, -4.608], [2.179, 2.179, -4.608], [2.179, 6.537, -4.608], [0.0, 6.537, -3.064], [-4.358, 6.537, -3.064], [-4.358, 10.896, -3.064], [0.0, 2.179, -3.064], [0.0, 8.716, -1.532], [-4.358, 8.716, -1.532], [0.0, 0.0, -1.532], [0.0, 4.358, -1.532], [-2.179, 8.716, 0.0], [-6.537, 8.716, 0.0], [2.179, 4.358, 0.0], [-2.179, 4.358, 0.0], [-2.179, 6.537, 1.544], [-2.179, 10.896, 1.544], [2.179, 2.179, 1.544], [2.179, 6.537, 1.544], [0.0, 6.537, 3.088], [-4.358, 6.537, 3.088], [-4.358, 10.896, 3.088], [0.0, 2.179, 3.088], [0.0, 8.716, 4.62], [-4.358, 8.716, 4.62], [0.0, 0.0, 4.62], [0.0, 4.358, 4.62], [-2.179, 8.716, 6.152], [-6.537, 8.716, 6.152], [2.179, 4.358, 6.152], [-2.179, 4.358, 6.152], [-2.215, 6.526, 7.647], [-2.121, 10.916, 7.74], [2.172, 2.172, 7.677], [2.155, 6.54, 7.701], [-0.067, 6.447, 9.173], [-4.38, 10.865, 9.218], [0.004, 2.215, 9.239], [-4.278, 6.606, 9.299], [-0.095, 8.654, 10.668], [0.391, 4.345, 10.84], [-4.352, 8.815, 10.936], [4.05, 4.374, 11.146], [-2.358, 2.946, 12.139], [-2.145, 9.961, 12.177], [1.951, 4.616, 12.688], [-6.03, 8.589, 12.79], [-2.511, 6.387, 12.903], [-0.347, 8.078, 13.082], [0.317, 2.844, 13.288], [-8.369, 9.028, 13.642], [0.034, 5.796, 13.96], [-5.77, 11.489, 14.124], [-3.339, 8.798, 14.292], [-1.878, 4.198, 14.496], [-5.608, 9.237, 15.13], [-1.465, 1.551, 15.227], [-2.919, 11.599, 15.242], [-1.919, 7.017, 15.419], [-4.368, 4.54, 15.444], [0.982, 4.042, 15.422], [3.682, 3.755, 16.47], [0.858, 6.796, 16.62], [-2.142, 9.609, 16.647], [-4.044, 7.905, 16.97], [-0.964, 4.983, 16.997], [1.87, 1.991, 17.016], [-0.665, 2.377, 17.576], [-3.5, 5.418, 17.656], [-6.638, 8.071, 17.65], [1.443, 4.454, 18.476], [-1.467, 7.41, 18.472], [-4.454, 10.256, 18.436], [4.041, 4.189, 19.076], [1.162, 7.116, 19.144], [-1.781, 10.043, 19.164], [1.516, 1.679, 19.528], [-1.348, 4.606, 19.51], [-4.274, 7.531, 19.516], [-1.198, 1.842, 20.509], [-4.111, 4.774, 20.503], [-7.033, 7.687, 20.545], [0.636, 3.7, 20.9], [-2.263, 6.605, 20.882], [-5.181, 9.527, 20.885], [3.26, 3.433, 21.501], [0.368, 6.335, 21.528], [-2.568, 9.211, 21.512], [1.053, 1.252, 22.424], [-1.812, 4.142, 22.431], [-4.735, 7.038, 22.405], [2.8, 5.885, 23.034], [-0.07, 8.767, 23.017], [-3.018, 11.718, 23.046], [0.971, 4.057, 23.415], [-1.919, 6.933, 23.397], [-4.847, 9.862, 23.387], [3.715, 3.904, 24.465], [0.822, 6.799, 24.47], [-2.086, 9.694, 24.351], [1.883, 2.06, 24.78], [-1.008, 4.962, 24.829], [-3.924, 7.858, 24.762], [-0.764, 2.338, 25.423], [-3.642, 5.21, 25.409], [-6.566, 8.133, 25.428], [1.503, 4.609, 26.396], [-1.443, 7.423, 26.378], [-4.344, 10.316, 26.283], [4.098, 4.234, 26.982], [1.167, 7.188, 26.998], [-1.714, 10.008, 26.828], [1.48, 1.794, 27.262], [-1.326, 4.617, 27.34], [-4.257, 7.441, 27.254]]}, "structure_relaxed_in_r2scan": {"lattice_angstrom": [[4.358, 4.358, 0.0], [-8.716, 8.716, 0.0], [-2.519, 1.033, 43.252]], "species": ["Rh", "Rh", "Rh", "Sb", "Sb", "Sb", "Rh", "Rh", "Al", "Rh", "Rh", "Rh", "Sb", "Rh", "Rh", "Sb", "Sb", "Rh", "Al", "Al", "Al", "Al", "Sb", "Sb", "Sb", "Sb", "Ga", "Ga", "Ga", "Ga", "Sb", "Sb", "Sb", "Sb", "Al", "Al", "Al", "Al", "Sb", "Sb", "Sb", "Sb", "Ga", "Ga", "Ga", "Ga", "Sb", "Sb", "Sb", "Sb", "Al", "Al", "Al", "Al", "Sb", "Sb", "Sb", "Sb", "Ga", "Ga", "Ga", "Ga", "Sb", "Sb", "Sb", "Sb", "Al", "Al", "Al", "Al", "Sb", "Sb", "Sb", "Sb", "Ga", "Ga", "Ga", "Sb", "Sb", "Sb", "Rh", "Al", "Sb", "Rh", "Ga", "Rh", "Al", "Al", "Al", "Rh", "Rh", "Sb", "Sb", "Rh", "Sb", "Rh", "Rh", "Rh", "Rh", "Sb", "Sb", "Sb", "Rh", "Rh", "Rh", "Rh", "Rh", "Rh", "Sb", "Sb", "Sb", "Rh", "Rh", "Rh", "Rh", "Rh", "Rh", "Sb", "Sb", "Sb", "Rh", "Rh", "Rh", "Rh", "Rh", "Rh", "Sb", "Sb", "Sb", "Rh", "Rh", "Rh", "Rh", "Rh", "Rh", "Sb", "Sb", "Sb", "Rh", "Rh", "Rh", "Rh", "Rh", "Rh", "Sb", "Sb", "Sb", "Rh", "Rh", "Rh"], "cartesian_positions_angstrom": [[-7.397, 9.603, -14.954], [-1.615, 3.751, -14.815], [-4.605, 6.339, -14.722], [-2.797, 8.346, -14.651], [0.257, 5.599, -14.46], [-5.524, 11.496, -14.431], [-2.943, 11.199, -13.809], [3.005, 5.489, -13.642], [-3.727, 4.304, -13.483], [-4.945, 9.113, -13.0], [-2.149, 6.129, -13.075], [1.064, 3.434, -12.784], [-7.533, 9.303, -12.461], [-1.568, 8.9, -12.505], [0.503, 6.639, -12.083], [-1.445, 3.605, -12.149], [-4.663, 6.731, -12.025], [-4.969, 11.922, -11.822], [-3.324, 10.092, -11.446], [2.331, 5.198, -11.218], [-1.759, 7.08, -10.871], [1.806, 2.52, -10.537], [0.352, 6.417, -9.309], [-4.48, 10.974, -9.195], [-3.902, 6.579, -9.197], [-0.353, 2.082, -9.165], [0.059, 8.65, -7.768], [-4.387, 8.714, -7.719], [0.012, 0.019, -7.614], [-0.042, 4.314, -7.705], [-2.179, 8.716, -6.152], [-6.537, 8.716, -6.152], [2.179, 4.358, -6.152], [-2.179, 4.358, -6.152], [-2.179, 6.537, -4.608], [-2.179, 10.896, -4.608], [2.179, 2.179, -4.608], [2.179, 6.537, -4.608], [0.0, 6.537, -3.064], [-4.358, 6.537, -3.064], [-4.358, 10.896, -3.064], [0.0, 2.179, -3.064], [0.0, 8.716, -1.532], [-4.358, 8.716, -1.532], [0.0, 0.0, -1.532], [0.0, 4.358, -1.532], [-2.179, 8.716, 0.0], [-6.537, 8.716, 0.0], [2.179, 4.358, 0.0], [-2.179, 4.358, 0.0], [-2.179, 6.537, 1.544], [-2.179, 10.896, 1.544], [2.179, 2.179, 1.544], [2.179, 6.537, 1.544], [0.0, 6.537, 3.088], [-4.358, 6.537, 3.088], [-4.358, 10.896, 3.088], [0.0, 2.179, 3.088], [0.0, 8.716, 4.62], [-4.358, 8.716, 4.62], [0.0, 0.0, 4.62], [0.0, 4.358, 4.62], [-2.179, 8.716, 6.152], [-6.537, 8.716, 6.152], [2.179, 4.358, 6.152], [-2.179, 4.358, 6.152], [-2.205, 6.52, 7.653], [-2.125, 10.912, 7.738], [2.178, 2.17, 7.678], [2.146, 6.541, 7.699], [-0.06, 6.442, 9.196], [-4.378, 10.869, 9.224], [0.001, 2.208, 9.24], [-4.281, 6.573, 9.291], [-0.103, 8.645, 10.688], [0.444, 4.317, 10.83], [-4.393, 8.773, 10.906], [4.055, 4.364, 11.127], [-2.34, 2.971, 12.178], [-2.168, 9.876, 12.16], [1.972, 4.59, 12.71], [-6.078, 8.456, 12.754], [-2.506, 6.368, 12.926], [-0.387, 8.015, 13.094], [0.289, 2.873, 13.313], [-8.389, 9.047, 13.61], [0.05, 5.76, 13.949], [-5.799, 11.476, 14.135], [-3.374, 8.789, 14.3], [-1.874, 4.233, 14.55], [-5.676, 9.199, 15.061], [-1.452, 1.552, 15.215], [-2.979, 11.555, 15.216], [-1.938, 7.042, 15.458], [-4.389, 4.562, 15.438], [1.013, 4.048, 15.442], [3.687, 3.774, 16.495], [0.893, 6.829, 16.611], [-2.132, 9.629, 16.676], [-4.082, 7.973, 16.979], [-0.946, 5.025, 17.023], [1.896, 1.986, 17.025], [-0.66, 2.419, 17.547], [-3.499, 5.463, 17.64], [-6.68, 8.075, 17.6], [1.422, 4.472, 18.455], [-1.447, 7.429, 18.48], [-4.443, 10.292, 18.508], [4.064, 4.233, 19.076], [1.182, 7.156, 19.137], [-1.764, 10.092, 19.174], [1.55, 1.716, 19.532], [-1.336, 4.644, 19.52], [-4.274, 7.581, 19.525], [-1.186, 1.867, 20.494], [-4.104, 4.805, 20.497], [-7.024, 7.724, 20.562], [0.643, 3.716, 20.904], [-2.268, 6.636, 20.888], [-5.183, 9.545, 20.939], [3.282, 3.472, 21.494], [0.395, 6.37, 21.5], [-2.543, 9.26, 21.513], [1.067, 1.275, 22.46], [-1.801, 4.166, 22.44], [-4.727, 7.066, 22.433], [2.794, 5.896, 23.024], [-0.07, 8.768, 23.015], [-3.027, 11.724, 23.063], [0.974, 4.063, 23.408], [-1.917, 6.947, 23.395], [-4.852, 9.868, 23.437], [3.712, 3.925, 24.481], [0.822, 6.805, 24.479], [-2.063, 9.714, 24.379], [1.882, 2.086, 24.83], [-1.002, 4.97, 24.841], [-3.9, 7.873, 24.788], [-0.752, 2.348, 25.428], [-3.638, 5.213, 25.417], [-6.597, 8.125, 25.465], [1.454, 4.554, 26.417], [-1.483, 7.411, 26.429], [-4.365, 10.311, 26.375], [4.099, 4.219, 26.989], [1.147, 7.19, 26.972], [-1.737, 10.004, 26.858], [1.494, 1.761, 27.322], [-1.345, 4.635, 27.362], [-4.294, 7.432, 27.257]]}}, {"contact_face": "(001)", "contact_strains_percent": [0.8, -6.6], "area_angstrom2": 114.0, "formula": "Al30Ga24Rh69Sb81", "electron_barrier_eV": 0.65, "hole_barrier_eV": 0.2, "interface_energy_J_per_m2": 0.07, "k_mesh": [4, 2, 1], "largest_force_eV_per_angstrom": 0.076, "relaxation_settled": true, "thickest_mixed_layer_angstrom": 5.2, "contact_atoms": 102, "contact_atoms_over_3.6_angstrom_from_the_semiconductors": 56, "structure_from_the_learned_potential": {"lattice_angstrom": [[4.358, 8.716, 0.0], [-8.716, 8.716, 0.0], [1.538, 4.185, 39.686]], "species": ["Rh", "Rh", "Rh", "Rh", "Rh", "Sb", "Sb", "Sb", "Sb", "Sb", "Rh", "Rh", "Rh", "Rh", "Rh", "Rh", "Rh", "Rh", "Al", "Sb", "Sb", "Al", "Rh", "Sb", "Rh", "Rh", "Rh", "Al", "Rh", "Al", "Al", "Rh", "Al", "Rh", "Sb", "Sb", "Sb", "Sb", "Sb", "Sb", "Ga", "Ga", "Ga", "Ga", "Ga", "Ga", "Sb", "Sb", "Sb", "Sb", "Sb", "Sb", "Al", "Al", "Al", "Al", "Al", "Al", "Sb", "Sb", "Sb", "Sb", "Sb", "Sb", "Ga", "Ga", "Ga", "Ga", "Ga", "Ga", "Sb", "Sb", "Sb", "Sb", "Sb", "Sb", "Al", "Al", "Al", "Al", "Al", "Al", "Sb", "Sb", "Sb", "Sb", "Sb", "Sb", "Ga", "Ga", "Ga", "Ga", "Ga", "Ga", "Sb", "Sb", "Sb", "Sb", "Sb", "Sb", "Al", "Al", "Al", "Al", "Al", "Al", "Sb", "Sb", "Sb", "Sb", "Sb", "Sb", "Ga", "Ga", "Ga", "Rh", "Sb", "Sb", "Sb", "Ga", "Sb", "Ga", "Rh", "Al", "Ga", "Sb", "Rh", "Sb", "Rh", "Rh", "Rh", "Al", "Al", "Al", "Sb", "Al", "Rh", "Rh", "Rh", "Sb", "Rh", "Rh", "Sb", "Sb", "Sb", "Al", "Rh", "Rh", "Rh", "Sb", "Sb", "Sb", "Sb", "Sb", "Rh", "Rh", "Rh", "Rh", "Rh", "Rh", "Rh", "Rh", "Rh", "Rh", "Sb", "Sb", "Sb", "Sb", "Sb", "Rh", "Rh", "Rh", "Rh", "Rh", "Rh", "Rh", "Rh", "Rh", "Rh", "Sb", "Sb", "Sb", "Sb", "Sb", "Rh", "Rh", "Rh", "Rh", "Rh", "Rh", "Rh", "Rh", "Rh", "Rh", "Sb", "Sb", "Sb", "Sb", "Sb", "Rh", "Rh", "Rh", "Rh", "Rh"], "cartesian_positions_angstrom": [[-3.725, 15.41, -14.763], [1.419, 4.984, -14.693], [-4.414, 8.281, -14.638], [-0.978, 9.932, -14.51], [-1.835, 3.101, -14.45], [-3.136, 5.516, -14.31], [0.284, 7.41, -14.32], [3.97, 9.164, -14.335], [-5.672, 10.637, -14.352], [-2.343, 12.144, -13.78], [-4.747, 13.034, -13.686], [-5.685, 5.859, -13.515], [1.612, 9.402, -13.32], [2.861, 6.767, -13.074], [-6.83, 8.514, -13.065], [-2.036, 7.836, -12.961], [-0.664, 5.317, -12.832], [0.018, 11.818, -12.754], [-3.585, 14.965, -12.328], [1.789, 4.537, -12.105], [-4.325, 8.568, -12.036], [-0.588, 9.557, -11.919], [-0.213, 1.448, -11.87], [-1.994, 3.482, -11.802], [-3.529, 5.724, -11.693], [-5.586, 10.897, -11.674], [0.647, 7.456, -11.567], [-1.33, 13.244, -11.168], [-2.389, 11.079, -11.113], [2.998, 8.08, -11.045], [-1.548, 6.689, -10.803], [-6.082, 6.931, -10.823], [-7.054, 9.224, -10.673], [1.614, 10.13, -10.6], [-4.352, 11.002, -9.381], [-3.971, 15.348, -9.353], [-0.511, 1.999, -9.239], [-0.463, 10.866, -9.244], [-4.142, 6.471, -9.151], [0.482, 6.602, -9.086], [-4.377, 4.307, -7.663], [-4.326, 8.824, -7.75], [-4.347, 13.133, -7.757], [0.021, -0.065, -7.651], [-0.013, 4.296, -7.79], [-0.036, 8.732, -7.653], [-2.179, 13.075, -6.152], [-6.537, 8.716, -6.152], [2.179, 4.358, -6.152], [2.179, 8.716, -6.152], [-2.179, 4.358, -6.152], [-2.179, 8.716, -6.152], [-2.179, 10.896, -4.608], [-6.537, 6.537, -4.608], [-6.537, 10.896, -4.608], [2.179, 6.537, -4.608], [-2.179, 2.179, -4.608], [-2.179, 6.537, -4.608], [0.0, 10.896, -3.064], [-4.358, 6.537, -3.064], [-4.358, 10.896, -3.064], [-4.358, 15.254, -3.064], [0.0, 2.179, -3.064], [0.0, 6.537, -3.064], [-4.358, 4.358, -1.532], [-4.358, 8.716, -1.532], [-4.358, 13.075, -1.532], [0.0, 0.0, -1.532], [0.0, 4.358, -1.532], [0.0, 8.716, -1.532], [-2.179, 13.075, 0.0], [-6.537, 8.716, 0.0], [2.179, 4.358, 0.0], [2.179, 8.716, 0.0], [-2.179, 4.358, 0.0], [-2.179, 8.716, 0.0], [-2.179, 10.896, 1.544], [-6.537, 6.537, 1.544], [-6.537, 10.896, 1.544], [2.179, 6.537, 1.544], [-2.179, 2.179, 1.544], [-2.179, 6.537, 1.544], [0.0, 10.896, 3.088], [-4.358, 6.537, 3.088], [-4.358, 10.896, 3.088], [-4.358, 15.254, 3.088], [0.0, 2.179, 3.088], [0.0, 6.537, 3.088], [-4.358, 4.358, 4.62], [-4.358, 8.716, 4.62], [-4.358, 13.075, 4.62], [0.0, 0.0, 4.62], [0.0, 4.358, 4.62], [0.0, 8.716, 4.62], [-2.179, 13.075, 6.152], [-6.537, 8.716, 6.152], [2.179, 4.358, 6.152], [2.179, 8.716, 6.152], [-2.179, 4.358, 6.152], [-2.179, 8.716, 6.152], [-2.235, 10.911, 7.71], [-6.469, 6.52, 7.76], [-6.563, 10.866, 7.673], [2.282, 6.546, 7.645], [-2.273, 2.22, 7.705], [-2.15, 6.522, 7.705], [-4.446, 11.009, 9.247], [0.134, 6.287, 9.17], [-4.263, 6.276, 9.29], [-0.062, 10.953, 9.298], [-0.05, 2.411, 9.199], [-4.372, 15.178, 9.312], [-4.212, 8.596, 10.503], [0.494, 8.616, 10.382], [-5.723, 13.155, 10.646], [0.52, 4.39, 11.026], [3.902, 8.84, 11.016], [-2.079, 4.803, 11.499], [-1.553, 12.506, 11.747], [-7.237, 10.849, 11.754], [-1.835, 8.756, 11.945], [1.201, 11.065, 12.25], [1.75, 8.737, 12.45], [0.275, 6.642, 12.54], [-5.132, 9.894, 12.558], [-4.3, 13.017, 12.952], [-0.62, 2.59, 12.955], [-5.07, 6.833, 12.972], [-2.858, 10.775, 13.38], [-3.998, 4.37, 13.508], [-2.195, 6.551, 13.467], [1.118, 4.271, 13.55], [-0.714, 11.233, 14.652], [-1.598, 4.201, 14.518], [2.707, 7.28, 14.386], [-3.405, 8.57, 14.378], [1.669, 10.556, 14.676], [-0.953, 8.801, 14.672], [-5.76, 8.778, 14.808], [-8.188, 9.906, 14.816], [0.318, 6.09, 15.13], [-5.713, 13.469, 15.161], [-4.443, 11.125, 15.463], [-0.787, 13.792, 15.875], [-2.054, 6.692, 16.07], [0.887, 8.428, 16.216], [3.223, 8.989, 16.558], [-6.651, 10.814, 16.694], [-2.999, 12.806, 16.769], [-1.535, 9.793, 17.12], [-4.262, 15.014, 17.045], [1.023, 4.374, 17.027], [-2.406, 2.67, 17.068], [-5.035, 7.902, 17.123], [-7.444, 8.429, 17.901], [-1.376, 4.976, 17.823], [-3.97, 10.26, 17.908], [1.917, 6.716, 17.79], [-0.476, 12.071, 17.841], [-0.136, 2.344, 18.55], [-2.714, 7.658, 18.446], [-5.347, 12.853, 18.518], [0.749, 9.34, 18.552], [-1.776, 14.622, 18.66], [3.191, 8.803, 19.314], [-3.694, 5.387, 19.385], [-6.372, 10.595, 19.374], [-0.296, 7.101, 19.395], [-2.897, 12.342, 19.38], [-2.612, 3.019, 19.725], [-5.159, 8.305, 19.767], [0.876, 4.752, 19.707], [-1.728, 9.985, 19.789], [-4.354, 15.232, 19.67], [-7.815, 9.032, 20.846], [-1.656, 5.55, 20.937], [-4.294, 10.821, 20.924], [1.815, 7.272, 20.874], [-0.802, 12.555, 20.854], [-0.544, 3.252, 21.242], [-3.154, 8.54, 21.376], [-5.751, 13.694, 21.189], [0.32, 10.282, 21.305], [-6.645, 6.756, 21.225], [2.751, 9.718, 21.945], [-4.179, 6.249, 21.952], [-6.835, 11.456, 21.939], [-0.711, 7.974, 21.983], [-3.298, 13.228, 21.991], [-2.883, 3.669, 22.813], [-5.595, 8.865, 22.687], [0.603, 5.376, 22.824], [-1.994, 10.574, 22.844], [-4.624, 15.778, 22.822], [-8.018, 9.37, 23.476], [-1.847, 5.987, 23.582], [-4.413, 10.98, 23.568], [1.633, 7.623, 23.48], [-0.964, 12.927, 23.444], [-0.372, 3.004, 23.901], [-3.238, 8.145, 24.061], [-5.519, 13.3, 23.785], [0.496, 9.895, 23.907], [-6.378, 6.51, 23.916]]}, "structure_relaxed_in_r2scan": {"lattice_angstrom": [[4.358, 8.716, 0.0], [-8.716, 8.716, 0.0], [1.511, 4.19, 39.699]], "species": ["Rh", "Rh", "Rh", "Rh", "Rh", "Sb", "Sb", "Sb", "Sb", "Sb", "Rh", "Rh", "Rh", "Rh", "Rh", "Rh", "Rh", "Rh", "Al", "Sb", "Sb", "Al", "Rh", "Sb", "Rh", "Rh", "Rh", "Al", "Rh", "Al", "Al", "Rh", "Al", "Rh", "Sb", "Sb", "Sb", "Sb", "Sb", "Sb", "Ga", "Ga", "Ga", "Ga", "Ga", "Ga", "Sb", "Sb", "Sb", "Sb", "Sb", "Sb", "Al", "Al", "Al", "Al", "Al", "Al", "Sb", "Sb", "Sb", "Sb", "Sb", "Sb", "Ga", "Ga", "Ga", "Ga", "Ga", "Ga", "Sb", "Sb", "Sb", "Sb", "Sb", "Sb", "Al", "Al", "Al", "Al", "Al", "Al", "Sb", "Sb", "Sb", "Sb", "Sb", "Sb", "Ga", "Ga", "Ga", "Ga", "Ga", "Ga", "Sb", "Sb", "Sb", "Sb", "Sb", "Sb", "Al", "Al", "Al", "Al", "Al", "Al", "Sb", "Sb", "Sb", "Sb", "Sb", "Sb", "Ga", "Ga", "Ga", "Rh", "Sb", "Sb", "Sb", "Ga", "Sb", "Ga", "Rh", "Al", "Ga", "Sb", "Rh", "Sb", "Rh", "Rh", "Rh", "Al", "Al", "Al", "Sb", "Al", "Rh", "Rh", "Rh", "Sb", "Rh", "Rh", "Sb", "Sb", "Sb", "Al", "Rh", "Rh", "Rh", "Sb", "Sb", "Sb", "Sb", "Sb", "Rh", "Rh", "Rh", "Rh", "Rh", "Rh", "Rh", "Rh", "Rh", "Rh", "Sb", "Sb", "Sb", "Sb", "Sb", "Rh", "Rh", "Rh", "Rh", "Rh", "Rh", "Rh", "Rh", "Rh", "Rh", "Sb", "Sb", "Sb", "Sb", "Sb", "Rh", "Rh", "Rh", "Rh", "Rh", "Rh", "Rh", "Rh", "Rh", "Rh", "Sb", "Sb", "Sb", "Sb", "Sb", "Rh", "Rh", "Rh", "Rh", "Rh"], "cartesian_positions_angstrom": [[-3.71, 15.42, -14.755], [1.449, 4.971, -14.697], [-4.412, 8.256, -14.645], [-0.968, 9.95, -14.514], [-1.847, 3.153, -14.408], [-3.106, 5.553, -14.286], [0.307, 7.392, -14.317], [3.988, 9.118, -14.356], [-5.651, 10.631, -14.348], [-2.323, 12.088, -13.759], [-4.7, 13.035, -13.69], [-5.695, 5.819, -13.519], [1.592, 9.444, -13.381], [2.885, 6.777, -13.057], [-6.786, 8.526, -13.057], [-2.052, 7.852, -12.953], [-0.651, 5.317, -12.834], [0.055, 11.835, -12.711], [-3.582, 14.999, -12.327], [1.825, 4.562, -12.122], [-4.324, 8.549, -12.033], [-0.6, 9.565, -11.932], [-0.282, 1.363, -11.886], [-1.964, 3.512, -11.76], [-3.558, 5.794, -11.652], [-5.537, 10.919, -11.677], [0.62, 7.486, -11.623], [-1.341, 13.276, -11.176], [-2.384, 11.114, -11.108], [2.943, 8.02, -10.982], [-1.523, 6.695, -10.802], [-6.123, 6.947, -10.791], [-7.057, 9.274, -10.709], [1.6, 10.137, -10.662], [-4.333, 11.003, -9.368], [-3.993, 15.357, -9.32], [-0.55, 1.987, -9.246], [-0.466, 10.84, -9.239], [-4.177, 6.427, -9.121], [0.506, 6.636, -9.082], [-4.371, 4.256, -7.656], [-4.319, 8.81, -7.758], [-4.345, 13.142, -7.737], [0.018, -0.058, -7.632], [-0.016, 4.307, -7.802], [-0.04, 8.733, -7.631], [-2.179, 13.075, -6.152], [-6.537, 8.716, -6.152], [2.179, 4.358, -6.152], [2.179, 8.716, -6.152], [-2.179, 4.358, -6.152], [-2.179, 8.716, -6.152], [-2.179, 10.896, -4.608], [-6.537, 6.537, -4.608], [-6.537, 10.896, -4.608], [2.179, 6.537, -4.608], [-2.179, 2.179, -4.608], [-2.179, 6.537, -4.608], [0.0, 10.896, -3.064], [-4.358, 6.537, -3.064], [-4.358, 10.896, -3.064], [-4.358, 15.254, -3.064], [0.0, 2.179, -3.064], [0.0, 6.537, -3.064], [-4.358, 4.358, -1.532], [-4.358, 8.716, -1.532], [-4.358, 13.075, -1.532], [0.0, 0.0, -1.532], [0.0, 4.358, -1.532], [0.0, 8.716, -1.532], [-2.179, 13.075, 0.0], [-6.537, 8.716, 0.0], [2.179, 4.358, 0.0], [2.179, 8.716, 0.0], [-2.179, 4.358, 0.0], [-2.179, 8.716, 0.0], [-2.179, 10.896, 1.544], [-6.537, 6.537, 1.544], [-6.537, 10.896, 1.544], [2.179, 6.537, 1.544], [-2.179, 2.179, 1.544], [-2.179, 6.537, 1.544], [0.0, 10.896, 3.088], [-4.358, 6.537, 3.088], [-4.358, 10.896, 3.088], [-4.358, 15.254, 3.088], [0.0, 2.179, 3.088], [0.0, 6.537, 3.088], [-4.358, 4.358, 4.62], [-4.358, 8.716, 4.62], [-4.358, 13.075, 4.62], [0.0, 0.0, 4.62], [0.0, 4.358, 4.62], [0.0, 8.716, 4.62], [-2.179, 13.075, 6.152], [-6.537, 8.716, 6.152], [2.179, 4.358, 6.152], [2.179, 8.716, 6.152], [-2.179, 4.358, 6.152], [-2.179, 8.716, 6.152], [-2.229, 10.906, 7.695], [-6.467, 6.525, 7.745], [-6.559, 10.867, 7.656], [2.29, 6.546, 7.647], [-2.26, 2.22, 7.684], [-2.143, 6.526, 7.701], [-4.44, 11.028, 9.233], [0.134, 6.33, 9.176], [-4.253, 6.298, 9.299], [-0.058, 10.994, 9.27], [-0.043, 2.408, 9.169], [-4.354, 15.169, 9.307], [-4.198, 8.636, 10.506], [0.51, 8.666, 10.35], [-5.73, 13.149, 10.629], [0.506, 4.413, 11.029], [3.93, 8.83, 10.988], [-2.096, 4.804, 11.504], [-1.548, 12.498, 11.747], [-7.249, 10.887, 11.733], [-1.799, 8.759, 11.96], [1.266, 11.082, 12.276], [1.787, 8.746, 12.411], [0.305, 6.639, 12.529], [-5.188, 9.85, 12.577], [-4.295, 13.019, 12.939], [-0.579, 2.574, 13.016], [-5.04, 6.84, 13.026], [-2.861, 10.769, 13.356], [-4.013, 4.387, 13.514], [-2.17, 6.558, 13.476], [1.103, 4.282, 13.56], [-0.684, 11.184, 14.566], [-1.613, 4.193, 14.497], [2.621, 7.29, 14.38], [-3.386, 8.594, 14.393], [1.681, 10.553, 14.69], [-0.963, 8.772, 14.691], [-5.736, 8.779, 14.834], [-8.146, 9.918, 14.88], [0.279, 6.093, 15.143], [-5.743, 13.485, 15.149], [-4.416, 11.173, 15.457], [-0.824, 13.744, 15.866], [-2.119, 6.655, 16.086], [0.85, 8.423, 16.272], [3.205, 8.952, 16.532], [-6.602, 10.861, 16.721], [-3.057, 12.864, 16.833], [-1.55, 9.805, 17.139], [-4.29, 15.074, 17.077], [1.012, 4.388, 17.055], [-2.422, 2.667, 17.096], [-5.057, 7.869, 17.158], [-7.43, 8.465, 17.917], [-1.394, 4.995, 17.867], [-3.99, 10.283, 17.919], [1.894, 6.733, 17.809], [-0.515, 12.08, 17.858], [-0.152, 2.387, 18.578], [-2.742, 7.69, 18.446], [-5.366, 12.878, 18.554], [0.731, 9.367, 18.588], [-1.802, 14.633, 18.729], [3.188, 8.817, 19.32], [-3.699, 5.413, 19.442], [-6.374, 10.598, 19.399], [-0.324, 7.105, 19.413], [-2.909, 12.328, 19.416], [-2.632, 3.053, 19.737], [-5.164, 8.313, 19.796], [0.861, 4.769, 19.731], [-1.731, 9.978, 19.806], [-4.376, 15.264, 19.699], [-7.811, 9.014, 20.868], [-1.634, 5.518, 20.988], [-4.281, 10.786, 20.958], [1.806, 7.263, 20.881], [-0.802, 12.546, 20.874], [-0.547, 3.223, 21.254], [-3.148, 8.518, 21.398], [-5.755, 13.692, 21.192], [0.322, 10.288, 21.326], [-6.64, 6.74, 21.245], [2.749, 9.679, 21.956], [-4.152, 6.218, 22.004], [-6.821, 11.442, 21.945], [-0.7, 7.947, 21.981], [-3.296, 13.209, 21.991], [-2.877, 3.658, 22.862], [-5.583, 8.822, 22.689], [0.61, 5.358, 22.853], [-1.999, 10.554, 22.871], [-4.63, 15.756, 22.839], [-8.003, 9.341, 23.496], [-1.832, 5.996, 23.612], [-4.426, 10.944, 23.59], [1.624, 7.603, 23.51], [-0.969, 12.905, 23.469], [-0.37, 2.951, 23.895], [-3.216, 8.152, 24.096], [-5.504, 13.276, 23.787], [0.499, 9.871, 23.907], [-6.395, 6.472, 23.92]]}}], "notes_on_the_results": {"notes": ["in all of its cells the two crystals have mixed, so the interface isn't abrupt: the barrier there is that of the mixed layer found, and not of the contact's own crystal and face, and the interface energy includes the heat of that reaction, as far as this thin cell and short search let it go", "the search could add or remove atoms at the chemical potentials given, as if from a reservoir, and the interface energy includes what that gained; had the two crystals been their only source, with pure elements left over or the alloy's proportions shifted, the same cells would give 0.25 J/m², or less if those elements reacted in turn", "along (001) this ordered alloy is a stack of pure planes, and the search tried only three of each face's four endings, so which parent compound's layer meets the contact, and a surplus of up to a plane, may come from that limit or from only a slight preference"]}, "run_times": ["structure search with the learned potential PET-MAD, 2 runs (150 to 204 atoms): 686 to 1,036 s each on 16 vCPUs (AMD EPYC).", "r²SCAN relaxation of a contact's cell in our DFT code (150 atoms): 197 s on 16 vCPUs (AMD EPYC).", "r²SCAN single point of a contact's cell in our DFT code, 2 runs (150 to 204 atoms): 60 to 95 s each on 32 vCPUs (AMD EPYC, Intel Xeon).", "r²SCAN single point of the bulk semiconductor in our DFT code (4 atoms): 7 s on 16 vCPUs (Intel Xeon).", "r²SCAN single points of the bulk references in our DFT code, 5 runs (1 to 12 atoms): 5 to 14 s each on 8 vCPUs (AMD EPYC, Intel Xeon).", "r²SCAN single points of the bulk references in our DFT code (1 atoms): 5 s on 16 vCPUs (AMD EPYC).", "r²SCAN relaxation of a contact's cell in our DFT code (204 atoms): 145 s on 32 vCPUs (AMD EPYC)."]}